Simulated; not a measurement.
{"formula": "KLaTe4", "space_group": "P4/nbm", "property": "relaxed structure and formation energy", "method": {"name": "r²SCAN+rVV10", "program": "dft"}, "notes": ["A learned potential took the relaxation's first steps, and DFT finished it. No distortion of lower symmetry was looked for, except any that an order of spins or orbitals brings, so the crystal may be unstable against one.", "The values with spin–orbit coupling rest on a further run, with no atom moved. All the others leave it out.", "The hull is built from a list of measured and predicted phases of these elements, in the same method. Most of those were relaxed by a learned potential and then loosely by DFT, which in a few left the potential's cell as it was.", "The formation energy is relative to bcc K, double hcp La and trigonal Te.", "Our list of phases has no other structure of this formula, so none was compared.", "Without spin–orbit coupling, a narrow gap in r²SCAN+rVV10 of a compound of Sb, Te, Hg or Tl can be too wide as well as too narrow."], "caution": "Some of these results are doubtful; see the notes after them.", "structure": {"origin_choice": 2, "cell": {"a": 6.983, "c": 8.749}, "sites": [["K", "2a", 0.25, 0.25, 0], ["La", "2b", 0.25, 0.25, 0.5], ["Te", "8m", 0.1088, 0.8912, 0.2764]], "relaxed_in": "r²SCAN+rVV10", "before_relaxation": {"source": "a calculated one from the Alexandria database", "space_group": "P4/nbm", "origin_choice": 2, "cell": {"a": 6.995, "c": 9.075}, "sites": [["K", "2a", 0.25, 0.25, 0], ["La", "2b", 0.25, 0.25, 0.5], ["Te", "8m", 0.107, 0.893, 0.2826]]}}, "values": {"formation_energy_eV_per_atom": -1.188, "energy_above_hull_meV_per_atom": 7, "cohesive_energy_eV_per_atom": 3.72, "band_gap_eV": 0.69, "gap_is_direct": false, "least_direct_gap_eV": 1.39, "density_g_per_cm3": 5.36, "volume_Å3_per_atom": 35.56, "magnetic_order": "none", "formation_energy_with_spin_orbit_eV_per_atom": -1.182, "band_gap_with_spin_orbit_eV": 0.64, "least_direct_gap_with_spin_orbit_eV": 1.28, "dimensions_of_bonding": 3, "is_polar": false, "nearest_neighbours_Å": {"Te–Te": 2.79, "La–Te": 3.33, "K–Te": 3.62}, "neighbours": {"K": "8 Te at 3.62 Å", "La": "8 Te at 3.33 Å [LaTe₈ square antiprism]", "Te": "1 Te at 2.79 Å, 2 La at 3.33 Å and 2 K at 3.62 Å"}, "lowest_mixture_of_other_formulas": [{"formula": "KLa3Te8", "space_group": "P2_1/c", "share_of_atoms": 0.667, "formation_energy_eV_per_atom": -1.433, "structure_is_by_analogy": true}, {"formula": "K2Te5", "space_group": "C2/m", "share_of_atoms": 0.194, "formation_energy_eV_per_atom": -0.619, "structure_is_by_analogy": true}, {"formula": "K2Te3", "space_group": "Pnma", "share_of_atoms": 0.139, "formation_energy_eV_per_atom": -0.858, "structure_is_from": "the Materials Project"}], "energy_above_that_mixture_meV_per_atom": 7}, "notes_on_the_results": {"notes": ["With a gap as narrow as this crystal's, r²SCAN+rVV10 can put the wrong valley lowest, as it does in Ge.", "Through its 8 Te, La shares edges with 4 La. That count leaves out K.", "The relaxed crystal is itself among the listed phases, one built by analogy with a form of KPrTe₄.", "No moments survive from a start with parallel spins.", "The band gap is indirect, from Γ to a point near k = (0.29, 0.25, 0.04). The least direct gap lies at a point near k = (0.26, 0.26, 0). Here k is in the reciprocal axes of the conventional cell."], "on_the_method": {"known_error": "On compounds with a large volume per atom in our tests, it missed measured formation enthalpies by 0.06 eV per atom and volumes by 1.7% on average. Its competing phases and elements may have used any of our builds. Put on one zero, their energies agreed within 0.13 meV per atom in nine of ten, but about one magnetic run in fifty ended in another state."}}, "run_times": {"relaxation_and_ground_state": ["The learned potential PET-MAD, first guess at the structure, which DFT may not use (12 atoms): 11 s on 4 vCPUs (Intel Xeon).", "r²SCAN+rVV10 single point, 3 runs (12 atoms): from 16 s (36 k-points) to 37 s (128 k-points) on 4 vCPUs (Intel Xeon), summing to 77 s.", "r²SCAN+rVV10 relaxation, 2 runs (12 atoms): 10 s (96 k-points, 2 steps) and 12 s (48 k-points, 8 steps) on 16 vCPUs (Intel Xeon).", "r²SCAN+rVV10 single point with band energies (12 atoms, 64 k-points, bands at 39 k-points): 6 s on 16 vCPUs (AMD EPYC).", "r²SCAN+rVV10 single point with band energies (12 atoms, 64 k-points, bands at 11 k-points): 40 s on 4 vCPUs (Intel Xeon).", "r²SCAN+rVV10+SOC single point with band energies (12 atoms, 36 k-points, bands at 12 k-points): 16 s on 16 vCPUs (Intel Xeon).", "Together these used 20 vCPU-minutes."]}}